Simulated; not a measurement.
{"formula": "C10H18Al2N2O12", "space_group": "C2", "property": "band gap", "method": {"name": "HSE06, without phonons or spin–orbit coupling, but for the values that name the coupling", "program": "dft", "known_error": "In our tests on crystals of molecules or rare-gas atoms, HSE06's gap was 2 to 4.6 eV narrower than our G₀W₀'s and 3.8 narrower than one measured band gap, though 0.3 above one edge of absorption."}, "notes": ["HSE06's band edges were sought on its k-mesh, at points where the ground state's bands lie at or near their edges, and where its own levels pointed to a narrower gap. So a place that symmetry doesn't fix is usually taken from those bands, and is only rough.", "Coordinates of k are in the reciprocal axes of the conventional cell."], "values": {"band_gap_eV": 6.62, "gap_type": "indirect", "valence_top_at": "zone-boundary point k = (0, 0, 0.5)", "conduction_bottom_at": "near k = (0.53, 0, 0.3)", "least_direct_gap_eV": 6.67, "least_direct_gap_at": "near k = (0.32, 0, 0.37)", "band_gap_with_spin_orbit_eV": 6.62}, "structure": {"cell": {"a": 10.904, "b": 9.443, "c": 7.569, "beta": 112.39}, "sites": [["N", "4c", 0.1511, 0.0003, 0.2013], ["H", "4c", 0.0214, 0.0655, 0.335], ["H", "4c", 0.0581, 0.5165, 0.2024], ["H", "4c", 0.1083, 0.8214, 0.8227], ["H", "4c", 0.1102, 0.0724, 0.9232], ["H", "4c", 0.1066, 0.2044, 0.0832], ["H", "4c", 0.1537, 0.5712, 0.6213], ["H", "4c", 0.1842, 0.1279, 0.4498], ["H", "4c", 0.2092, 0.532, 0.2256], ["H", "4c", 0.1919, 0.5902, 0.8658], ["Al", "4c", 0.118, 0.7788, 0.1665], ["C", "4c", 0.0754, 0.0959, 0.0369], ["C", "4c", 0.1257, 0.0371, 0.3746], ["C", "4c", 0.1333, 0.3825, 0.7619], ["C", "4c", 0.149, 0.9092, 0.5044], ["C", "4c", 0.2046, 0.5199, 0.7596], ["O", "4c", 0.0153, 0.3858, 0.7423], ["O", "4c", 0.0631, 0.7886, 0.9038], ["O", "4c", 0.1221, 0.5801, 0.1748], ["O", "4c", 0.1465, 0.7889, 0.4287], ["O", "4c", 0.1649, 0.9259, 0.6756], ["O", "4c", 0.2012, 0.2688, 0.7848]], "relaxed_in": "r²SCAN+rVV10", "starting_structure": "a measured one from the Crystallography Open Database"}, "ground_state": {"method": "r²SCAN+rVV10", "program": "dft", "energy_above_hull_meV_per_atom": 137, "band_gap_eV": 5.31, "magnetic_order": "none"}, "notes_on_the_results": {"notes": ["Spin–orbit coupling doesn't change the gap in r²SCAN on this structure, and so is taken not to change HSE06's."]}, "run_times": {"this_property": ["HSE06 single point with band energies (44 atoms, 18 k-points, bands at 6 k-points): 35 s on 16 vCPUs (AMD EPYC).", "r²SCAN single point, 2 runs (44 atoms): 9 s (36 k-points) and 19 s (5×5×5 k-mesh) on 16 vCPUs (AMD EPYC).", "r²SCAN single point with band energies, 2 runs (44 atoms, 36 k-points): 9 s (bands at 21 k-points) and 22 s (bands at 64 k-points) on 16 vCPUs (AMD EPYC).", "r²SCAN+SOC single point with band energies (44 atoms, 36 k-points, with a search for the band edges over many further k-points): 91 s on 16 vCPUs (AMD EPYC).", "Together these used 49 vCPU-minutes.", "Of these, the runs added for a study of the band edges with spin–orbit coupling (methods run: r²SCAN, r²SCAN+SOC) used 40 vCPU-minutes.", "A calculation may also rest on runs that weren't added for it."]}}